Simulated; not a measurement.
{"title": "H(g) + SiH₂Cl* → SiH₂* + HCl(g), at a surface C atom on otherwise H-covered diamond(111)", "sort": "abstraction by a radical", "process": "epitaxy on diamond from the vapour, or its doping, pretreatment or contamination", "equation": "H(g) + SiH₂Cl* → SiH₂* + HCl(g)", "surface": "H-covered diamond(111): unreconstructed. Each dangling bond bears H, except at the reacting site. The site is two neighbouring top atoms (C and C), of which the first bears SiH₂Cl and the second H. The step takes place at the first of those two atoms. In the equation, * marks a group on the surface.", "molecules": ["atomic hydrogen"], "series": [{"series": "abstraction by a radical, as the reaction changes (crystal: diamond; face: (111); cover of the other sites: H; other atom's group: H; at a surface C atom)", "what_changes": "the reaction", "here": "H(g) + SiH₂Cl* → SiH₂* + HCl(g)"}, {"series": "abstraction by a radical, as the face changes (reaction: H(g) + SiH₂Cl* → SiH₂* + HCl(g); crystal: diamond; cover of the other sites: H; other atom's group: H; at a surface C atom)", "what_changes": "the face", "here": "(111)"}], "method": {"slab": "The slab has 6 atomic layers, and was built at the bulk's r²SCAN+rVV10 lattice constants. Its lowest two layers are held, as is the underside's ending of H. The top's reconstruction and cover were chosen, and weren't tested against others. For this record DFT relaxed all but the 48 held atoms of the slab's 131 (SiC₉₆H₃₃Cl), in a periodic cell of 10.06 by 10.06 Å at 120° (0.88 nm²) that is 25 Å high.", "dft": "Plane-wave PAW DFT in our DFT code, with a cutoff of 510 eV (around which the plane waves fade out), a 2×2 mesh of k-points shifted from Γ by 0.5 and 0.5 of a step, Gaussian smearing of 0.02 eV and a dipole correction. Each gas is one molecule in a box, at the same cutoff. Structures were converged on r²SCAN+rVV10's own forces, to 0.03 eV/Å unless a doubt says otherwise, by our optimiser, in which a learned potential only chooses the next point. Each energy is then a single point with a search for lower electronic states, magnetic ones included. The values in HSE06-D3(BJ), rev-vdW-DF2, RPBE and ωB97M-V are such single points on r²SCAN+rVV10's structures, and not those methods' own minima or saddles. RPBE has no dispersion term, so can put a state that dispersion binds, as it does a large adsorbed molecule, far too high. The values on a finer k-mesh are single points on the same structures. VASP 6.6.1 repeated r²SCAN+rVV10's single points, with its own PAW datasets and a cutoff of 600 eV.", "search": "Paths were searched with the potential PET-MAD (PET-MAD-S 1.6, learned from r²SCAN without spin), with D3(BJ) added. From 1 choice of reacting atoms it relaxed 80 poses with the bonds half made, tried to climb from 8 of them to saddles, and drove the bonds from 26 other starts, and found 5 paths, repeats included. One of the lowest paths was then tried in DFT. Each saddle has a negative curvature in DFT, and was followed down on both sides. A lower path, or another reaction altogether, may exist. Any barrier between the gas and the path's start wasn't searched for in DFT.", "clusters": "A value “on a cluster” is the slab's in ωB97M-V, plus the named method's less ωB97M-V's on CH6ClSi, which is cut from each structure around the reacting atoms, with H on its 3 cut bonds. A gas is its own cluster. Those runs are our DFT code's, all-electron and scalar-relativistic, with the functionals in x2c-TZVPPall with added diffuse functions, and with no counterpoise correction. CCSD(T) is on restricted Hartree–Fock orbitals, with a frozen core and frozen natural orbitals, in x2c-TZVPPall, and MP2 adds the step to x2c-QZVPPall with diffuse functions, without extrapolating. Whatever the cluster leaves out, such as most of a molecule's binding by dispersion, stays the hybrid's. As a test of the cut, the change from r²SCAN+rVV10 to ωB97M-V in the barrier differs by 0.11 eV between cluster and slab, or 26% of that value.", "zero_point_terms": "They are harmonic, from the vibrations of 6 atoms at and around the reacting bonds, with all the others held. Each is for r²SCAN+rVV10's own states, and needn't suit a method whose value is between others."}, "known_errors": ["This sort of step missed our check against measurements. Against 3 measured activation energies for an H atom to take hydrogen from silicon or diamond, with zero-point terms added and the lowest of our mechanisms for each, r²SCAN+rVV10 was off by 0.15 eV on average (131% of their mean size), and too low in each. Most of that error is diamond's, as silicon has almost no barrier.", "In 94 random steps of this kind, a second search with two to four times the tries found a path more than 0.1 eV lower, or one with no barrier, in 6, where barriers averaged 1.0 eV. Six slower ones hadn't ended, and neither search can find a mechanism that wasn't among its routes.", "On our structures, mostly of non-metals, VASP's single points repeated 133 of r²SCAN+rVV10's barriers to 0.008 eV on average (1% of their mean size), and 159 reaction energies to 0.012 eV (1%). A finer k-mesh moved such values by under 0.01 eV on average (under 1%), and by 0.17 eV at most.", "Energies are electronic ones, extrapolated to no smearing, with no zero-point, thermal or entropy terms and no spin–orbit coupling. They hold for this slab and coverage, and the slab's size wasn't varied for this case."], "reacting_bonds": {"site_and_mechanism": "the radical bonds to the Cl atom", "bonds_to_form": ["H132–Cl129"], "bonds_to_break": ["Si128–Cl129"]}, "outcome": "One saddle was found on the path.", "values": [{"quantity": "barrier", "definition": "The energy of the saddle less that of intermediate 1.", "eV": {"r²SCAN+rVV10": 0.43, "CCSD(T) on a cluster": 0.67, "HSE06-D3(BJ)": 0.51, "rev-vdW-DF2": 0.31, "RPBE": 0.25, "ωB97M-V": 0.67, "r²SCAN+rVV10 on a finer k-mesh": 0.43, "r²SCAN+rVV10 in VASP": 0.43}, "agreement": "The slab's 4 methods with dispersion span 0.36 eV, or 84% of r²SCAN+rVV10's value.", "zero_point_term_to_add_eV": {"r²SCAN+rVV10": 0.0}}, {"quantity": "saddle's energy from the gas", "definition": "The energy of the saddle less that of the reactants apart. It's negative where the saddle lies below the gas's level.", "eV": {"r²SCAN+rVV10": 0.32, "CCSD(T) on a cluster": 0.69, "HSE06-D3(BJ)": 0.48, "rev-vdW-DF2": 0.19, "RPBE": 0.33, "ωB97M-V": 0.7, "r²SCAN+rVV10 on a finer k-mesh": 0.32, "r²SCAN+rVV10 in VASP": 0.32}, "agreement": "The slab's 4 methods with dispersion agree on the sign, and span 0.51 eV, or 159% of r²SCAN+rVV10's value. RPBE, without dispersion, has the same sign as r²SCAN+rVV10.", "zero_point_term_to_add_eV": {"r²SCAN+rVV10": 0.02}}, {"quantity": "reverse barrier", "definition": "The energy of the saddle less that of the path's end.", "eV": {"r²SCAN+rVV10": 0.51, "CCSD(T) on a cluster": 0.8, "HSE06-D3(BJ)": 0.62, "rev-vdW-DF2": 0.5, "RPBE": 0.63, "ωB97M-V": 0.72, "r²SCAN+rVV10 on a finer k-mesh": 0.51, "r²SCAN+rVV10 in VASP": 0.51}, "agreement": "The slab's 4 methods with dispersion span 0.22 eV, or 43% of r²SCAN+rVV10's value.", "zero_point_term_to_add_eV": {"r²SCAN+rVV10": -0.08}}, {"quantity": "largest rise", "definition": "Each method's own largest rise from one state to a later one, between the reactants and the products, among the states that it calculated. In r²SCAN+rVV10 it's from intermediate 1 to the saddle.", "eV": {"r²SCAN+rVV10": 0.43, "CCSD(T) on a cluster": 0.69, "HSE06-D3(BJ)": 0.51, "rev-vdW-DF2": 0.31, "RPBE": 0.33, "ωB97M-V": 0.7, "r²SCAN+rVV10 on a finer k-mesh": 0.43, "r²SCAN+rVV10 in VASP": 0.43}, "agreement": "The slab's 4 methods with dispersion span 0.39 eV, or 91% of r²SCAN+rVV10's value.", "zero_point_term_to_add_eV": {"r²SCAN+rVV10": 0.0}}, {"quantity": "adsorption energy", "definition": "The energy of intermediate 1 less that of the reactants apart. It's negative where the gas binds, before it reacts. Only places near the reacting sites were searched.", "eV": {"r²SCAN+rVV10": -0.11, "CCSD(T) on a cluster": 0.02, "HSE06-D3(BJ)": -0.03, "rev-vdW-DF2": -0.12, "RPBE": 0.08, "ωB97M-V": 0.03, "r²SCAN+rVV10 on a finer k-mesh": -0.11, "r²SCAN+rVV10 in VASP": -0.11}, "agreement": "The slab's 4 methods with dispersion lie on both sides of zero, and span 0.15 eV, or 136% of r²SCAN+rVV10's value. RPBE, without dispersion, has the opposite sign to r²SCAN+rVV10.", "zero_point_term_to_add_eV": {"r²SCAN+rVV10": 0.02}}, {"quantity": "reaction energy", "definition": "The energy of the products apart less that of the reactants apart. It's negative where the step releases energy. The surface after was relaxed from this path's end, and may not be in its lowest form.", "eV": {"r²SCAN+rVV10": -0.04, "CCSD(T) on a cluster": 0.05, "HSE06-D3(BJ)": 0.02, "rev-vdW-DF2": -0.17, "RPBE": -0.36, "ωB97M-V": 0.14, "r²SCAN+rVV10 on a finer k-mesh": -0.04, "r²SCAN+rVV10 in VASP": -0.04}, "agreement": "The slab's 4 methods with dispersion disagree on the sign, and span 0.31 eV. RPBE, without dispersion, has the same sign as r²SCAN+rVV10. CCSD(T) on a cluster has the opposite sign to r²SCAN+rVV10.", "zero_point_term_to_add_eV": {"r²SCAN+rVV10": 0.08}}, {"quantity": "reaction energy before anything leaves", "definition": "The energy of the path's end less that of the reactants apart.", "eV": {"r²SCAN+rVV10": -0.19, "CCSD(T) on a cluster": -0.12, "HSE06-D3(BJ)": -0.14, "rev-vdW-DF2": -0.31, "RPBE": -0.31, "ωB97M-V": -0.02, "r²SCAN+rVV10 on a finer k-mesh": -0.19, "r²SCAN+rVV10 in VASP": -0.19}, "agreement": "The slab's 4 methods with dispersion agree on the sign, and span 0.29 eV, or 153% of r²SCAN+rVV10's value. RPBE, without dispersion, has the same sign as r²SCAN+rVV10.", "zero_point_term_to_add_eV": {"r²SCAN+rVV10": 0.1}}, {"quantity": "desorption energy of what leaves", "definition": "The energy of the products apart less that of the path's end. It includes the surface's relaxation afterwards, and no barrier to it was searched for.", "eV": {"r²SCAN+rVV10": 0.15, "CCSD(T) on a cluster": 0.16, "HSE06-D3(BJ)": 0.16, "rev-vdW-DF2": 0.14, "RPBE": -0.05, "ωB97M-V": 0.16, "r²SCAN+rVV10 on a finer k-mesh": 0.15, "r²SCAN+rVV10 in VASP": 0.15}, "agreement": "The slab's 4 methods with dispersion agree on the sign, and span 0.02 eV, or 13% of r²SCAN+rVV10's value. RPBE, without dispersion, has the opposite sign to r²SCAN+rVV10.", "zero_point_term_to_add_eV": {"r²SCAN+rVV10": -0.02}}], "rate_constants": {"about": "log₁₀ of rates in s⁻¹ over one saddle at one site, by harmonic transition-state theory. Each takes its method's energies, and r²SCAN+rVV10's quantum vibrations of the atoms that the zero-point terms cover, with those under 50 cm⁻¹ raised to that. The spread is that of the methods with dispersion. It isn't the whole error, since tunnelling, other paths, anharmonic motion and the other atoms' entropy are left out. None is given where a barrier is too low for the theory, or from a molecule that the method binds by under 3kT. They haven't been checked against measurements, and aren't rates of growth or etching.", "tables": [{"of": "From the gas over the saddle. It's for a free site and an ideal gas at 1 Torr, and holds while adsorbed molecules mostly desorb again. None is given where they would mostly fill the site.", "rates": [{"celsius": 700, "log10_per_second": {"r²SCAN+rVV10": 3.8, "CCSD(T) on a cluster": 1.9, "HSE06-D3(BJ)": 3.0, "rev-vdW-DF2": 4.5, "RPBE": 3.8, "ωB97M-V": 1.8}, "spread_in_decades": 2.7}, {"celsius": 900, "log10_per_second": {"r²SCAN+rVV10": 4.1, "CCSD(T) on a cluster": 2.5, "HSE06-D3(BJ)": 3.4, "rev-vdW-DF2": 4.7, "RPBE": 4.1, "ωB97M-V": 2.5}, "spread_in_decades": 2.2}, {"celsius": 1100, "log10_per_second": {"r²SCAN+rVV10": 4.4, "CCSD(T) on a cluster": 3.0, "HSE06-D3(BJ)": 3.8, "rev-vdW-DF2": 4.8, "RPBE": 4.3, "ωB97M-V": 3.0}, "spread_in_decades": 1.8}]}]}, "notes": ["Where two minima follow each other on the path, the saddle between them wasn't located. They can differ in conformation or in bonding.", "In the potential, 5 of the 5 paths that were found reached the product with no saddle."], "states": {"about": "All of these are r²SCAN+rVV10's, unless a key names another method. An atom's number is its place in the cell, and a bonded neighbour is any atom within about 1.3 times the sum of the covalent radii, which at a saddle can be a mere contact. Energies count from the surface before the step, with any arriving gas far away. An imaginary wavenumber is from DFT's curvature along a direction that the optimiser's model gave, so its size is a lower limit. Stiff vibrations are the harmonic ones above 1300 cm⁻¹, of the atoms around the reacting bonds alone. Atoms' moments are Hirshfeld's. A slab's gap and edges are those of the whole thin slab at its k-points, surface states and underside included, so they aren't the material's own. Those points omit Γ, so they can overstate even the slab's gap, and serve only to compare states. Where a molecule has no bound empty level, its LUMO is a state of its box. The dipole is the whole cell's, and is positive where its positive end is on top.", "in_order": [{"state": "the surface before the step", "is": "a minimum", "lengths_Å": {"Si128–Cl129": 2.09}, "stiff_vibrations_per_cm": [2249, 2250], "bonded_neighbours_Å": {"Si128": "H131 1.48, H130 1.48, C6 1.97, Cl129 2.09", "Cl129": "Si128 2.09"}, "bader_charges_e": {"Si128": 2.78, "Cl129": -0.79}, "gap_eV": {"r²SCAN+rVV10": 3.42, "HSE06-D3(BJ)": 3.83}, "band_edges_from_the_vacuum_eV": {"r²SCAN+rVV10": {"highest_filled": -4.51, "lowest_empty": -1.08}, "HSE06-D3(BJ)": {"highest_filled": -4.97, "lowest_empty": -1.14}}, "dipole_e_Å": -0.32}, {"state": "the arriving gas", "is": "an atom of H", "bonded_neighbours_Å": {"H132": "none"}, "bader_charges_e": {"H132": 0.0}, "moments_muB": {"molecule": 1.0, "H132": 1.0}}, {"state": "the path's start", "is": "a minimum", "energy_eV": -0.02, "lengths_Å": {"H132–Cl129": 2.9, "Si128–Cl129": 2.09}}, {"state": "intermediate 1", "is": "a minimum", "energy_eV": -0.11, "lengths_Å": {"H132–Cl129": 3.42, "Si128–Cl129": 2.09}, "stiff_vibrations_per_cm": [2247, 2249], "bonded_neighbours_Å": {"Si128": "H131 1.48, H130 1.48, C6 1.97, Cl129 2.09", "Cl129": "Si128 2.09", "H132": "none"}, "bader_charges_e": {"Si128": 2.78, "Cl129": -0.79, "H132": -0.03}, "moments_muB": {"cell": 1.0, "H132": 0.83}, "gap_eV": {"r²SCAN+rVV10": 1.25, "HSE06-D3(BJ)": 2.69}, "dipole_e_Å": -0.36}, {"state": "the saddle", "is": "a saddle", "energy_eV": 0.32, "lengths_Å": {"H132–Cl129": 1.58, "Si128–Cl129": 2.33}, "angles_deg": {"Si128–Cl129–H132": 166}, "imaginary_wavenumber_per_cm": 462, "stiff_vibrations_per_cm": [2228, 2237], "bonded_neighbours_Å": {"Si128": "H130 1.48, H131 1.48, C6 1.97, Cl129 2.33", "Cl129": "H132 1.58, Si128 2.33", "H132": "Cl129 1.58"}, "bader_charges_e": {"Si128": 2.48, "Cl129": -0.58, "H132": 0.07}, "moments_muB": {"cell": 1.0, "H132": 0.45, "Si128": 0.25, "Cl129": 0.18}, "gap_eV": {"r²SCAN+rVV10": 1.61, "HSE06-D3(BJ)": 2.22}, "dipole_e_Å": -0.35}, {"state": "the path's end", "is": "a minimum", "energy_eV": -0.19, "lengths_Å": {"H132–Cl129": 1.28, "Si128–Cl129": 3.77}, "stiff_vibrations_per_cm": [2182, 2195, 2923], "bonded_neighbours_Å": {"Si128": "H131 1.49, H130 1.49, C6 1.96", "Cl129": "H132 1.28", "H132": "Cl129 1.28"}, "bader_charges_e": {"Si128": 2.04, "Cl129": -0.3, "H132": 0.28}, "moments_muB": {"cell": 1.0, "Si128": 0.67}, "gap_eV": {"r²SCAN+rVV10": 1.6, "HSE06-D3(BJ)": 2.2}, "dipole_e_Å": -0.13}, {"state": "the surface after the step", "is": "a minimum", "stiff_vibrations_per_cm": [2184, 2197], "bonded_neighbours_Å": {"Si128": "H131 1.49, H130 1.49, C6 1.96"}, "bader_charges_e": {"Si128": 2.03}, "moments_muB": {"cell": 1.0, "Si128": 0.69}, "gap_eV": {"r²SCAN+rVV10": 1.71, "HSE06-D3(BJ)": 2.31}, "band_edges_from_the_vacuum_eV": {"r²SCAN+rVV10": {"highest_filled": -4.31, "lowest_empty": -2.6}, "HSE06-D3(BJ)": {"highest_filled": -4.75, "lowest_empty": -2.45}}, "dipole_e_Å": -0.22}, {"state": "the leaving gas", "is": "a molecule of HCl", "lengths_Å": {"H132–Cl129": 1.28}, "stiff_vibrations_per_cm": [2971], "bonded_neighbours_Å": {"Cl129": "H132 1.28", "H132": "Cl129 1.28"}, "bader_charges_e": {"Cl129": -0.29, "H132": 0.29}, "homo_lumo_gap_eV": {"r²SCAN+rVV10": 7.77, "HSE06-D3(BJ)": 8.29}}]}, "structures": {"about": "Positions in Å of the reacting groups and the atoms that hold them, with the vacuum along +z. The slab is periodic in its plane, so two bonded atoms may be printed a cell apart. The minima and saddles are r²SCAN+rVV10's.", "the path's start": "C6 2.52 2.91 11.76; Si128 2.51 2.81 13.73; Cl129 2.57 4.56 14.88; H130 1.30 2.15 14.26; H131 3.66 2.07 14.26; H132 2.59 5.98 17.40", "the saddle": "C6 2.52 2.91 11.75; Si128 2.52 2.89 13.71; Cl129 2.46 4.80 15.05; H130 1.35 2.20 14.31; H131 3.72 2.28 14.31; H132 2.42 5.83 16.24", "the path's end": "C6 2.52 2.91 11.74; Si128 2.51 2.99 13.70; Cl129 3.12 6.24 15.51; H130 1.36 2.32 14.36; H131 3.73 2.47 14.37; H132 3.34 7.38 16.06"}, "run_times": ["relaxations with the learned potential PET-MAD and D3(BJ) (131 atoms): 37 s on 8 vCPUs (AMD EPYC).", "search for the step's paths with the learned potential PET-MAD and D3(BJ) (132 atoms): 3,151 s on 16 vCPUs (AMD EPYC).", "r²SCAN+rVV10 relaxation in our DFT code, with the learned potential PET-MAD choosing the steps, 4 runs (130 to 132 atoms): 156 to 295 s each on 16 vCPUs (AMD EPYC, Intel Xeon).", "r²SCAN+rVV10 single point in our DFT code, with a search for lower electronic states, 9 runs (130 to 132 atoms): 80 to 250 s each on 16 vCPUs (AMD EPYC, AMD EPYC 9755, Intel Xeon, Intel Xeon 6975P-C).", "r²SCAN+rVV10 relaxation of a molecule in our DFT code, with the learned potential PET-MAD choosing the steps, 2 runs (1 to 2 atoms): 24 to 35 s each on 8 vCPUs (AMD EPYC).", "r²SCAN+rVV10 single point of a molecule in our DFT code, with a search for lower electronic states, 4 runs (1 to 2 atoms): 20 to 42 s each on 8 vCPUs (AMD EPYC, Intel Xeon).", "r²SCAN+rVV10 search for saddles and their ends in our DFT code, with the learned potential PET-MAD choosing the steps (132 atoms): 3,798 s on 16 vCPUs (Intel Xeon).", "rev-vdW-DF2 single point of a molecule in our DFT code, with a search for lower electronic states, 2 runs (1 to 2 atoms): 10 to 14 s each on 8 vCPUs (AMD EPYC).", "RPBE single point of a molecule in our DFT code, with a search for lower electronic states, 2 runs (1 to 2 atoms): 7 to 22 s each on 8 vCPUs (AMD EPYC, Intel Xeon).", "HSE06-D3(BJ) single point of a molecule in our DFT code, with a search for lower electronic states, 2 runs (1 to 2 atoms): 8 to 44 s each on 8 vCPUs (AMD EPYC, Intel Xeon).", "ωB97M-V single point of a molecule in our DFT code, with a search for lower electronic states, 2 runs (1 to 2 atoms): 18 to 107 s each on 8 vCPUs (AMD EPYC, Intel Xeon).", "rev-vdW-DF2 single point in our DFT code, with a search for lower electronic states (131 atoms): 131 s on 16 vCPUs (Intel Xeon).", "RPBE single point in our DFT code, with a search for lower electronic states (131 atoms): 79 s on 16 vCPUs (Intel Xeon).", "HSE06-D3(BJ) single point in our DFT code, with a search for lower electronic states (131 atoms): 16 s on one H100.", "ωB97M-V single point in our DFT code, with a search for lower electronic states (131 atoms): 29 s on one H100.", "rev-vdW-DF2 single points on 4 structures in our DFT code, with a search for lower electronic states (132 atoms): 351 s on 16 vCPUs (AMD EPYC).", "RPBE single points on 4 structures in our DFT code, with a search for lower electronic states (132 atoms): 222 s on 16 vCPUs (AMD EPYC).", "HSE06-D3(BJ) single points on 4 structures in our DFT code, with a search for lower electronic states (132 atoms): 73 s on one H100.", "ωB97M-V single points on 4 structures in our DFT code, with a search for lower electronic states (132 atoms): 199 s on one H100.", "r²SCAN+rVV10 single points on 4 structures in our DFT code, with a search for lower electronic states (132 atoms): 879 s on 16 vCPUs (AMD EPYC).", "r²SCAN+rVV10 force constants by finite differences in our DFT code, 5 runs (130 to 132 atoms): 342 to 1,368 s each on 16 vCPUs (AMD EPYC, Intel Xeon).", "r²SCAN+rVV10 force constants by finite differences in our DFT code, 2 runs (1 to 2 atoms): 24 to 76 s each on 8 vCPUs (AMD EPYC, Intel Xeon).", "single points of a molecule or a capped cluster in HSE06-D3(BJ), ωB97M-V, r²SCAN+rVV10, in a triple-zeta basis, in our DFT code, 7 runs (1 to 9 atoms): 3 to 9 s each on 8 vCPUs (AMD EPYC, AMD EPYC 9755).", "CCSD(T) of a molecule or a capped cluster in a triple-zeta basis, with MP2 in a quadruple-zeta one, in our DFT code, 7 runs (1 to 9 atoms): 2 to 47 s each on 8 vCPUs (AMD EPYC, AMD EPYC 9755)."]}